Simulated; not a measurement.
{"formula": "Ag2ZnZr2F14", "space_group": "C2/m", "property": "surface energy and band edges", "of": {"face": "(1 1 2)", "terminations": ["F, with F at 0.42 Å, F at 0.67 Å and F at 1.25 Å beneath it as cut", "F, with F at 0.67 Å and F at 1.25 Å beneath it as cut"]}, "method": {"name": "r²SCAN on a slab", "program": "dft"}, "notes": ["The cut isn't flat, but goes round some atoms.", "The cut breaks 2.5 Ag–F (2.13 Å), 2.5 Zn–F (2.01 Å) and 1.3 Zr–F (2.10 Å) bonds per nm², besides 7.6 Ag–F (2.67 to 2.77 Å) contacts, for the two new faces together.", "The slab's two sides differ, so its energy and stress are their means, and any pair of numbers is in the order of the terminations.", "The slab is bare and stoichiometric. A learned potential (PET-OMat) chose its cut.", "The remaining notes are on the crystal's structure and ground state.", "A crystal with this formula and space group has been made, but this one began from another, predicted structure, and needn't have the same arrangement of atoms.", "r²SCAN can choose the wrong magnetic order, or give one to a crystal that really has none."], "caution": "Some of these results are doubtful; see the notes after them.", "values": {"mean_surface_energy_J_per_m2": null, "ionisation_energy_eV": null, "electron_affinity_eV": null}, "structure": {"cell": {"a": 9.022, "b": 6.643, "c": 9.157, "beta": 91}, "sites": [["Ag", "4i", 0.1915, 0, 0.3881], ["Zn", "2a", 0, 0, 0], ["Zr", "4i", 0.392, 0, 0.7947], ["F", "2b", 0, 0.5, 0], ["F", "2c", 0, 0, 0.5], ["F", "4i", 0.1926, 0, 0.8866], ["F", "4i", 0.4011, 0, 0.2872], ["F", "8j", 0.0846, 0.202, 0.1428], ["F", "8j", 0.1835, 0.32, 0.3796]], "relaxed_in": "r²SCAN", "starting_structure": "a calculated one from the Alexandria database", "slab": {"atoms": 114, "thickness_A": 20.8, "surface_cell": {"a": 5.6, "b": 14.31, "gamma": 98.6}}}, "ground_state": {"method": "r²SCAN", "program": "dft", "energy_above_hull_meV_per_atom": 7, "magnetic_order": "antiferromagnetic"}, "notes_on_the_results": {"notes": ["As cut, the slab has an electric field inside, from a polar cut or from charge that passes between its sides, and it wasn't relaxed. Another termination of this face needn't have one. Such a field tilts a slab's levels, and makes its energy depend on its thickness. So its figures are unreliable, and none is given as a value.", "The remaining notes are on the crystal's structure and ground state.", "Without a U, the gap in r²SCAN of a compound with moments on an open d shell can be several times too narrow."], "on_the_method": {"known_error": "None applies, since it gives no value."}}, "run_times": {"this_property": ["The learned potential PET-OMat, first guess at the structure, which DFT may not use (38 atoms): 12 s on 4 vCPUs (AMD EPYC).", "The learned potential PET-OMat, screening and relaxations of candidate slabs, 6 runs: from 14 s (at most 96 atoms) to 17 min (at most 200 atoms, 9 faces) on 16 vCPUs (AMD EPYC), summing to 36 min.", "r²SCAN relaxation in a fixed cell, 9 runs (spin-polarised, cell with vacuum): from 81 s (76 atoms, 6 k-points, 7 steps) to 33 min (190 atoms, 6 k-points, 12 steps) on 16 vCPUs, summing to 69 min.", "r²SCAN relaxation in a fixed cell (114 atoms, 28 k-points, spin-polarised, cell with vacuum, 6 steps): 9.5 min on 32 vCPUs (Intel Xeon).", "r²SCAN single point, 24 runs (spin-polarised): from 18 s (38 atoms, 24 k-points) to 23 min (114 atoms, 40 k-points, cell with vacuum) on 16 vCPUs, summing to 1.9 h.", "r²SCAN single point, 2 runs (114 atoms, 50 k-points, spin-polarised, cell with vacuum): 7.2 to 12 min each on 32 vCPUs.", "r²SCAN single point with band energies, 4 runs (spin-polarised): from 13 s (38 atoms, 16 k-points, bands at 1 k-point) to 13 min (190 atoms, 9 k-points, bands at 14 k-points, cell with vacuum) on 16 vCPUs (AMD EPYC), summing to 32 min.", "HSE06 single point with band energies (38 atoms, 16 k-points, bands at 3 k-points, spin-polarised): 3.3 min on 32 vCPUs (Intel Xeon).", "HSE06 single point (114 atoms, 4 k-points, spin-polarised, cell with vacuum): 12 min on 16 vCPUs (AMD EPYC).", "HSE06 single point, 2 runs (76 atoms, 8 k-points, spin-polarised, cell with vacuum): 18 min each on 32 vCPUs (Intel Xeon).", "Together these used 106 vCPU-hours.", "These runs were for 7 cuts of its faces together."]}}